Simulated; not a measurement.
{"formula": "HfZr3Ru4", "space_group": "Pmmm", "property": "relaxed structure and formation energy", "method": {"name": "r²SCAN", "program": "dft", "known_error": "On alloys and other crystals with few anions or none in our tests, it missed measured formation enthalpies by 0.05 eV per atom and volumes by 1.5% on average. Its competing phases and elements may have used any of our builds. Put on one zero, their energies agreed within 0.13 meV per atom in nine of ten, but about one magnetic run in fifty ended in another state."}, "notes": ["A learned potential took the relaxation's first steps, and DFT finished it. No distortion of lower symmetry was looked for, except any that an order of spins or orbitals brings, so the crystal may be unstable against one.", "The values with spin–orbit coupling rest on a further run, with no atom moved. All the others leave it out.", "The hull is built from a list of measured and predicted phases of these elements, in the same method. Most of those were relaxed by a learned potential and then loosely by DFT, which in a few left the potential's cell as it was.", "In our tests the cohesive energies of 22 transition metals missed by 0.4 eV per atom on average, and a compound carries its elements' errors in proportion.", "The states at the Fermi level are averaged over about 0.1 eV.", "A label such as Zr1 counts that element's sites, in the structure's order.", "The formation energy is relative to hcp Hf, ω-Zr (lower in r²SCAN than its usual form) and hcp Ru."], "values": {"formation_energy_eV_per_atom": -0.755, "energy_above_hull_meV_per_atom": 1, "cohesive_energy_eV_per_atom": 6.83, "band_gap_eV": 0.0, "states_at_fermi_level_per_eV_per_atom": 0.22, "unenhanced_sommerfeld_coefficient_mJ_per_K2_per_mol_of_atoms": 0.52, "density_g_per_cm3": 10.34, "volume_Å3_per_atom": 17.2, "magnetic_order": "none", "formation_energy_with_spin_orbit_eV_per_atom": -0.757, "band_gap_with_spin_orbit_eV": 0.0, "states_at_fermi_level_with_spin_orbit_per_eV_per_atom": 0.22, "dimensions_of_bonding": 3, "is_polar": false, "nearest_neighbours_Å": {"Hf–Ru": 2.8, "Zr–Ru": 2.81}, "neighbours": {"Hf": "8 Ru (4 at 2.80 and 4 at 2.82 Å), 4 Zr at 3.25 Å and 2 Hf at 3.25 Å", "Zr1": "8 Ru (4 at 2.82 and 4 at 2.83 Å) and 6 Zr (2 at 3.25 and 4 at 3.26 Å)", "Zr2": "8 Ru (2 at 2.81 and 6 at 2.82 Å), 2 Hf at 3.25 Å and 4 Zr (2 at 3.25 and 2 at 3.26 Å)", "Ru1": "4 Zr at 2.81 Å, 4 Hf at 2.82 Å and 6 Ru (4 at 3.24 and 2 at 3.25 Å)", "Ru2": "8 Zr at 2.82 Å and 6 Ru (2 at 3.25 and 4 at 3.26 Å)", "Ru3": "2 Hf at 2.80 Å, 6 Zr (4 at 2.82 and 2 at 2.83 Å) and 6 Ru (2 at 3.24, 2 at 3.25 and 2 at 3.26 Å)"}, "lowest_mixture_of_other_formulas": [{"formula": "ZrRu", "space_group": "Pm-3m", "share_of_atoms": 0.5, "formation_energy_eV_per_atom": -0.72, "structure_is_from": "the Materials Project"}, {"formula": "HfZrRu2", "space_group": "Fm-3m", "share_of_atoms": 0.5, "formation_energy_eV_per_atom": -0.79, "structure_is_from": "the Materials Project"}], "energy_above_that_mixture_meV_per_atom": 1}, "structure": {"cell": {"a": 3.253, "b": 4.596, "c": 9.202}, "sites": [["Hf", "1a", 0, 0, 0], ["Zr", "1c", 0, 0, 0.5], ["Zr", "2r", 0, 0.5, 0.249], ["Ru", "1f", 0.5, 0.5, 0], ["Ru", "1h", 0.5, 0.5, 0.5], ["Ru", "2s", 0.5, 0, 0.2482]], "relaxed_in": "r²SCAN", "before_relaxation": {"source": "a calculated one from the Alexandria database", "space_group": "Pmmm", "cell": {"a": 3.259, "b": 4.629, "c": 9.26}, "sites": [["Hf", "1a", 0, 0, 0], ["Zr", "1c", 0, 0, 0.5], ["Zr", "2r", 0, 0.5, 0.249], ["Ru", "1f", 0.5, 0.5, 0], ["Ru", "1h", 0.5, 0.5, 0.5], ["Ru", "2s", 0.5, 0, 0.2475]]}}, "notes_on_the_results": {"notes": ["Another structure of this formula, one built by analogy with a form of Zr₃Ru₄In, in space group R-3m, is level with the crystal, and has nearly the same volume.", "No lower state came from starting with parallel spins.", "Its electrons could fill whole bands, but these overlap the next by at least 1.78 eV."]}, "run_times": {"relaxation_and_ground_state": ["The learned potential PET-MAD, first guess at the structure, which DFT may not use (8 atoms): 8 s on 4 vCPUs (AMD EPYC).", "r²SCAN single point, 5 runs (8 atoms): from 16 s (240 k-points, light settings) to 43 s (64 k-points, spin-polarised) on 4 vCPUs (Intel Xeon), summing to 2.3 min.", "r²SCAN relaxation, 2 runs (8 atoms): 10 s (270 k-points, 6 steps) and 16 s (616 k-points, 4 steps) on 16 vCPUs (Intel Xeon).", "r²SCAN single point with band energies (8 atoms, 324 k-points, bands at 269 k-points): 22 s on 16 vCPUs (Intel Xeon).", "r²SCAN single point with density of states (8 atoms, 180 k-points, 1,440-point k-mesh for the density of states): 11 s on 16 vCPUs (Intel Xeon).", "r²SCAN+SOC single point with density of states (8 atoms, 180 k-points, 1,440-point k-mesh for the density of states): 85 s on 16 vCPUs (Intel Xeon).", "Together these used 48 vCPU-minutes."]}}